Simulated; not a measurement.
{"formula": "RbSeO3F", "space_group": "Pnma", "property": "refractive index and optical absorption", "method": {"name": "r²SCAN by independent particles, moved to HSE06's gap, without excitons, local fields, phonons or spin–orbit coupling", "program": "dft", "known_error": "In our tests on 54 crystals with direct gaps over 1.2 eV, it missed the refractive index measured below the gap by 3% on average, while Abbe numbers were about a quarter too high, and absorption near the edge was often only half the measured."}, "notes": ["The remaining notes are on the crystal's structure and ground state.", "The gap in r²SCAN is typically 20 to 30% too narrow, by our tests."], "caution": "The crystal's structure or ground state is in some doubt; see the notes after the results.", "structure": {"cell": {"a": 8.395, "b": 6.703, "c": 7.56}, "sites": [["Rb", "4c", 0.1593, 0.25, 0.1738], ["Se", "4c", 0.082, 0.25, 0.692], ["O", "4c", 0.4533, 0.25, 0.9655], ["O", "8d", 0.0986, 0.048, 0.8067], ["F", "4c", 0.2642, 0.25, 0.572]], "relaxed_in": "r²SCAN", "starting_structure": "a guess, made by putting other elements into another crystal's structure, and relaxing or resizing it with learned potentials"}, "values": {"refractive_index_at_long_wavelengths": 1.58, "electronic_permittivity": 2.5, "refractive_index_at_589_nm": 1.6, "refractive_index_at_589_nm_by_polarisation": {"along a": 1.56, "along b": 1.62, "along c": 1.61}, "birefringence_at_long_wavelengths": 0.055, "birefringence_at_589_nm": 0.058, "abbe_number": 56, "onset_of_direct_absorption_at_1_per_μm_eV": 6.3, "onset_above_band_gap_eV": 0.62, "onset_of_direct_absorption_at_10_per_μm_eV": 7.03, "direct_absorption_at_589_nm_per_μm": 0, "efficiency_of_an_ideal_solar_cell_0.5_μm_thick_by_direct_absorption_percent": 0.0}, "ground_state": {"method": "r²SCAN", "program": "dft", "energy_above_hull_meV_per_atom": 0, "magnetic_order": "none"}, "notes_on_the_results": {"notes": ["Every transition is moved up by 1.34 eV, which makes the least direct gap 5.69 eV, as in HSE06. That is also its band gap, to within 0.02 eV.", "The transition across r²SCAN's least direct gap, at Γ, is forbidden or nearly so: its Kane energy 2|p|²/m is under 0.01 eV. The first transition at that point whose mean Kane energy is 1 eV or more lies 1.21 eV higher.", "Direct absorption that is under 1 per μm, but can still matter in a thick piece, begins at the least direct gap of 5.69 eV.", "Some polarisation reaches 1 per μm at 6.26 eV, and at 6.55 eV all of them do, a spread of 0.28 eV. By axis, it is first reached at 6.55 eV along a, 6.27 eV along b and 6.26 eV along c.", "Up to 13 eV, the mean ε₂, smoothed by 0.1 eV, has peaks of 4.3 at 8.9 eV, 1.4 at 10.0 eV, 3.5 at 11.5 eV and 2.1 at 12.7 eV.", "The onsets share the error of HSE06's gap. In our tests on crystals other than halides to which it gave 4 to 6 eV, HSE06 missed 14 measured band gaps by 0.4 eV on average, nearly always too narrow, and 28 edges of absorption by as much, either way.", "The remaining notes are on the crystal's structure and ground state.", "The crystal's relaxation moved far from the starting structure."]}, "run_times": {"this_property": ["HSE06 single point with band energies (24 atoms, 3×3×3 k-mesh, bands at 7 k-points): 47 s on 16 vCPUs (Intel Xeon).", "r²SCAN single point with independent-particle optics (24 atoms, 48 k-points, 24-point k-mesh for the optics, 185 bands, k·p interpolation between the k-points): 1.8 min on 4 vCPUs (Intel Xeon).", "r²SCAN single point with independent-particle optics (24 atoms, 48 k-points, 1 k-point for the optics, 46 empty bands): 51 s on 4 vCPUs (Intel Xeon).", "Together these used 23 vCPU-minutes."]}}